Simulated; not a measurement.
{"material": "amorphous Si₀.₉B₀.₁O₁.₉₅ on InAs", "family": "amorphous insulators on silicon, germanium and other cubic channels", "design": {"channel": "InAs", "host": "Si", "guest": "B", "share": 0.1, "nitrogen": 0}, "what": "one periodic stack of amorphous Si₀.₉B₀.₁O₁.₉₅ and InAs(001), with two interfaces", "formula": "In48As40B6O127Si53", "method": "A stack is periodic, with two abrupt interfaces on InAs(001), and has no native oxide, interlayer, hydrogen or fixed charge. Both of the channel's faces end in In. The insulator has just enough extra anions to take the electrons of the faces' cut bonds. The insulator was melted and quenched between the faces by the learned potential PET-MAD, with every mass set to 25 u, under restraints that keep the channel whole, its back bonds free of anions, the anions apart and the film unpolarised. Then r²SCAN relaxed it for up to about eight steps at one k-point, with the channel's inner planes held, and lined up the two sides by the potentials at their atoms. The insulator's edges are medians over 6 cells of the glass alone, which PET-MAD quenched and r²SCAN relaxed. They are from PBE0 with 1/ε∞ of exact exchange, in one snapshot of PET-MAD's zero-point and 300 K vibrations. The channel's edges are HSE06's at r²SCAN's lattice, with the valence edge raised as spin–orbit coupling raises r²SCAN's. The code is our DFT code, but for the channel's lattice and spin–orbit shift and the glass's ε∞, which are VASP's.", "check_against_measurements": {"summary": "This method failed its check, against internal photoemission from one group on 12 channels and photoemission from seven groups on silicon. Between channels, a change in the insulator's conduction edge over the channel's valence edge was 0.68 eV off (root mean square), where 0.5 was allowed and predicting no change gives 0.70. A change of insulator was 0.69 eV off for electrons, against 0.64, and 0.87 for holes, against 0.92. Without silica, both were about twice as far off as predicting no change. Against internal photoemission, the conduction edges of insulators other than silica lay 0.5 eV too low on silicon, on average, and 0.5 eV too high on germanium. Barriers for holes were 0.7 eV too high on average, and Al₂O₃'s and HfO₂'s on silicon 0.9 to 2.3 eV too high. Nine of the alloy channels weren't compared, SiGe among them. The channel's gap, which the barrier for electrons subtracts, is unchecked, as are the density, the permittivity and the bonds.", "properties": {}}, "caveats": ["The potential feels no long-range field, and it sets where the ions near the interface end up, and so the interface's dipole. Melting eight pairs again in r²SCAN moved their mean barriers by up to 0.7 eV, and the standard errors leave that out.", "A stack has a gap if r²SCAN gives it over 0.3 eV at its one k-point. The others are averaged in, and the mean is unsound if they are the majority.", "By our own rule, a cell is partly crystallised if its cations' strongest Bragg peak is over half a perfect crystal's. Glassy ones have 0.15 to 0.4 of it, and some lie between.", "The hybrid's gaps of these glasses can miss those of real films by about 2 eV either way. Silica's is 9.9 eV against a measured 8.9 (Afanas'ev and Stesmans, 2000)."], "this_stack": {"electron_barrier_ev": 5.133, "hole_barrier_ev": 4.651, "r2scan_gap_at_one_k_point_ev": 1.28}, "mean_of_all_stacks": {"electron_barrier_ev": 5.255, "hole_barrier_ev": 4.529, "percent_with_a_gap": 80.0}, "partly_crystallised": false, "strongest_bragg_peak_of_the_cations": 0.208, "mean_atom_of_the_channel_faces": {"bonds_to_insulator_anions": 2.562, "bonds_to_insulator_cations": 0.188, "bonds_along_the_face": 0.0, "share_with_under_four_bonds": 0.0}, "largest_force_left_ev_angstrom": 0.054, "quench_ps": 13.8, "structure_from_learned_potential": {"lattice_angstrom": [[12.219, 0.0, 0.0], [0.0, 12.219, 0.0], [0.0, 0.0, 33.655]], "sites_fractional": [["In", 0.0179, 0.9758, 0.4605], ["In", 0.2204, 0.2297, 0.4538], ["In", 0.0229, 0.4943, 0.4699], ["In", 0.29, 0.7917, 0.4606], ["In", 0.4794, 0.9875, 0.4436], ["In", 0.7198, 0.2284, 0.4368], ["In", 0.5437, 0.5417, 0.4507], ["In", 0.7618, 0.7758, 0.4372], ["As", 0.1171, 0.3777, 0.4123], ["As", 0.3643, 0.1326, 0.4053], ["As", 0.1337, 0.8637, 0.4091], ["As", 0.3781, 0.6316, 0.4119], ["As", 0.6177, 0.3832, 0.4013], ["As", 0.892, 0.1185, 0.4129], ["As", 0.6214, 0.8864, 0.3962], ["As", 0.8881, 0.6155, 0.4146], ["In", 0.9995, 0.2519, 0.3637], ["In", 0.2454, 0.9968, 0.3625], ["In", 0.0012, 0.7443, 0.3645], ["In", 0.2531, 0.5011, 0.3658], ["In", 0.4949, 0.2479, 0.3603], ["In", 0.762, 0.0101, 0.3611], ["In", 0.496, 0.7451, 0.3609], ["In", 0.7601, 0.5069, 0.3627], ["As", 0.125, 0.125, 0.3177], ["As", 0.375, 0.375, 0.3177], ["As", 0.125, 0.625, 0.3177], ["As", 0.375, 0.875, 0.3177], ["As", 0.625, 0.125, 0.3177], ["As", 0.875, 0.375, 0.3177], ["As", 0.625, 0.625, 0.3177], ["As", 0.875, 0.875, 0.3177], ["In", 0.0, 0.0, 0.2723], ["In", 0.25, 0.25, 0.2723], ["In", 0.0, 0.5, 0.2723], ["In", 0.25, 0.75, 0.2723], ["In", 0.5, 0.0, 0.2723], ["In", 0.75, 0.25, 0.2723], ["In", 0.5, 0.5, 0.2723], ["In", 0.75, 0.75, 0.2723], ["As", 0.125, 0.375, 0.2269], ["As", 0.375, 0.125, 0.2269], ["As", 0.125, 0.875, 0.2269], ["As", 0.375, 0.625, 0.2269], ["As", 0.625, 0.375, 0.2269], ["As", 0.875, 0.125, 0.2269], ["As", 0.625, 0.875, 0.2269], ["As", 0.875, 0.625, 0.2269], ["In", 0.0, 0.25, 0.1815], ["In", 0.25, 0.0, 0.1815], ["In", 0.0, 0.75, 0.1815], ["In", 0.25, 0.5, 0.1815], ["In", 0.5, 0.25, 0.1815], ["In", 0.75, 0.0, 0.1815], ["In", 0.5, 0.75, 0.1815], ["In", 0.75, 0.5, 0.1815], ["As", 0.125, 0.125, 0.1361], ["As", 0.375, 0.375, 0.1361], ["As", 0.125, 0.625, 0.1361], ["As", 0.375, 0.875, 0.1361], ["As", 0.625, 0.125, 0.1361], ["As", 0.875, 0.375, 0.1361], ["As", 0.625, 0.625, 0.1361], ["As", 0.875, 0.875, 0.1361], ["In", 0.9971, 0.0028, 0.0872], ["In", 0.2406, 0.256, 0.0931], ["In", 0.9947, 0.502, 0.0902], ["In", 0.2411, 0.7644, 0.09], ["In", 0.5051, 0.9913, 0.0933], ["In", 0.7511, 0.252, 0.0917], ["In", 0.5051, 0.5003, 0.0939], ["In", 0.7521, 0.7509, 0.0875], ["As", 0.1043, 0.3593, 0.0456], ["As", 0.3773, 0.1271, 0.0565], ["As", 0.1413, 0.9026, 0.0385], ["As", 0.381, 0.6324, 0.0548], ["As", 0.6504, 0.3997, 0.0494], ["As", 0.8637, 0.1316, 0.0411], ["As", 0.6153, 0.8721, 0.0416], ["As", 0.8884, 0.6312, 0.0387], ["In", 0.0113, 0.2196, 0.9882], ["In", 0.2966, 0.0372, 0.9928], ["In", 0.0408, 0.749, 0.9981], ["In", 0.2454, 0.4999, 0.0218], ["In", 0.4952, 0.2779, 0.0246], ["In", 0.6897, 0.0458, 0.0011], ["In", 0.5026, 0.7236, 0.9977], ["In", 0.7942, 0.4844, 0.9914], ["O", 0.0462, 0.4859, 0.899], ["Si", 0.2723, 0.6458, 0.952], ["Si", 0.5708, 0.5559, 0.7709], ["O", 0.982, 0.0193, 0.5637], ["O", 0.4055, 0.2664, 0.7847], ["O", 0.4746, 0.3765, 0.8452], ["O", 0.2901, 0.3466, 0.6816], ["Si", 0.6223, 0.1277, 0.5079], ["O", 0.8792, 0.1471, 0.6951], ["Si", 0.4093, 0.0578, 0.5573], ["Si", 0.2101, 0.6193, 0.5244], ["O", 0.2826, 0.5095, 0.954], ["O", 0.6425, 0.5741, 0.6759], ["O", 0.8078, 0.1966, 0.8457], ["O", 0.1776, 0.8586, 0.7903], ["Si", 0.9439, 0.768, 0.8983], ["Si", 0.0979, 0.7124, 0.6019], ["Si", 0.3444, 0.569, 0.7518], ["O", 0.2681, 0.2864, 0.507], ["O", 0.9402, 0.9828, 0.7416], ["O", 0.0094, 0.4947, 0.8193], ["O", 0.7905, 0.2725, 0.6406], ["O", 0.1496, 0.0704, 0.6052], ["O", 0.5202, 0.9119, 0.8134], ["O", 0.6606, 0.922, 0.8748], ["O", 0.9852, 0.0764, 0.8306], ["O", 0.9679, 0.155, 0.6253], ["O", 0.0698, 0.4191, 0.5926], ["Si", 0.7834, 0.2705, 0.8844], ["O", 0.5615, 0.9044, 0.7334], ["O", 0.8119, 0.6996, 0.6979], ["O", 0.1794, 0.1656, 0.6642], ["Si", 0.9498, 0.4823, 0.709], ["Si", 0.1599, 0.2166, 0.7668], ["O", 0.6266, 0.6146, 0.6001], ["Si", 0.5653, 0.775, 0.4975], ["O", 0.5801, 0.3911, 0.5629], ["Si", 0.334, 0.3844, 0.5257], ["Si", 0.4484, 0.0863, 0.6436], ["O", 0.7296, 0.061, 0.5231], ["O", 0.0027, 0.8054, 0.6828], ["O", 0.2744, 0.79, 0.8458], ["O", 0.9992, 0.6051, 0.7156], ["O", 0.9779, 0.2888, 0.8151], ["Si", 0.5109, 0.1525, 0.9436], ["O", 0.7702, 0.1821, 0.9208], ["O", 0.5793, 0.5659, 0.8957], ["Si", 0.4788, 0.9364, 0.7687], ["O", 0.1361, 0.9764, 0.6678], ["Si", 0.4941, 0.9181, 0.9364], ["O", 0.4849, 0.428, 0.9403], ["O", 0.8567, 0.0118, 0.884], ["Si", 0.639, 0.5168, 0.6329], ["O", 0.1482, 0.3468, 0.7776], ["O", 0.1855, 0.6556, 0.9889], ["Si", 0.2383, 0.096, 0.8454], ["O", 0.6472, 0.2604, 0.5063], ["O", 0.5648, 0.0317, 0.9385], ["Si", 0.9916, 0.3519, 0.5614], ["B", 0.6701, 0.9123, 0.7248], ["B", 0.2167, 0.8724, 0.8283], ["O", 0.7028, 0.9415, 0.6878], ["O", 0.8705, 0.3484, 0.5821], ["O", 0.617, 0.9123, 0.6154], ["O", 0.0773, 0.2891, 0.9267], ["O", 0.3684, 0.8713, 0.7587], ["O", 0.4545, 0.3921, 0.5008], ["O", 0.5174, 0.2253, 0.9041], ["Si", 0.2641, 0.6707, 0.8657], ["O", 0.6039, 0.8332, 0.9411], ["O", 0.7674, 0.9733, 0.9469], ["O", 0.5983, 0.5967, 0.9766], ["O", 0.648, 0.4709, 0.4912], ["O", 0.9388, 0.3951, 0.9665], ["O", 0.1581, 0.0841, 0.4821], ["O", 0.3889, 0.156, 0.677], ["O", 0.1088, 0.6186, 0.4934], ["O", 0.3687, 0.1066, 0.8382], ["O", 0.9683, 0.4107, 0.7484], ["Si", 0.7145, 0.8758, 0.9158], ["O", 0.8103, 0.7896, 0.9055], ["O", 0.173, 0.6509, 0.5696], ["Si", 0.7388, 0.5914, 0.7077], ["O", 0.8546, 0.1554, 0.7727], ["O", 0.5074, 0.1058, 0.5292], ["O", 0.9512, 0.0967, 0.951], ["O", 0.6309, 0.6904, 0.4681], ["O", 0.8188, 0.487, 0.7043], ["O", 0.205, 0.9687, 0.8479], ["O", 0.4219, 0.9539, 0.6442], ["Si", 0.4864, 0.8849, 0.6097], ["Si", 0.9072, 0.1789, 0.8159], ["O", 0.3495, 0.4767, 0.7872], ["Si", 0.2778, 0.2177, 0.6896], ["O", 0.9974, 0.7587, 0.9408], ["O", 0.3708, 0.3611, 0.5724], ["O", 0.4499, 0.9133, 0.8909], ["O", 0.8276, 0.9161, 0.4696], ["O", 0.9297, 0.7762, 0.7559], ["Si", 0.9744, 0.8916, 0.5504], ["Si", 0.4506, 0.154, 0.8043], ["O", 0.2974, 0.7103, 0.5116], ["O", 0.5266, 0.4403, 0.6321], ["O", 0.841, 0.8781, 0.5458], ["O", 0.4706, 0.609, 0.7454], ["Si", 0.5918, 0.5123, 0.9395], ["O", 0.0422, 0.2273, 0.5585], ["O", 0.4124, 0.1257, 0.5989], ["O", 0.4435, 0.9323, 0.5672], ["O", 0.2013, 0.816, 0.7128], ["O", 0.391, 0.6963, 0.954], ["O", 0.9618, 0.661, 0.8697], ["O", 0.0028, 0.4335, 0.6685], ["B", 0.1555, 0.0688, 0.646], ["O", 0.386, 0.1409, 0.9554], ["O", 0.5895, 0.1893, 0.9817], ["Si", 0.0771, 0.4894, 0.6332], ["O", 0.2572, 0.1957, 0.7359], ["O", 0.2012, 0.4952, 0.6504], ["O", 0.1689, 0.7797, 0.635], ["O", 0.9826, 0.401, 0.5176], ["O", 0.0396, 0.8805, 0.5093], ["Si", 0.1976, 0.2238, 0.9271], ["O", 0.0147, 0.8008, 0.5822], ["O", 0.3824, 0.611, 0.8633], ["Si", 0.1282, 0.8451, 0.6743], ["Si", 0.9848, 0.3858, 0.921], ["B", 0.2609, 0.4541, 0.6813], ["O", 0.7486, 0.452, 0.6216], ["O", 0.3116, 0.9645, 0.4738], ["O", 0.7054, 0.4447, 0.9431], ["Si", 0.255, 0.8036, 0.7561], ["Si", 0.0271, 0.3908, 0.7905], ["O", 0.6843, 0.5961, 0.7516], ["O", 0.5336, 0.7109, 0.5371], ["O", 0.4672, 0.8312, 0.4727], ["Si", 0.5151, 0.6623, 0.5808], ["O", 0.6733, 0.3349, 0.8727], ["Si", 0.6695, 0.0004, 0.6466], ["O", 0.2188, 0.6836, 0.9107], ["O", 0.2672, 0.4975, 0.5228], ["O", 0.7804, 0.0574, 0.6314], ["Si", 0.9334, 0.1144, 0.7367], ["Si", 0.4441, 0.3872, 0.7975], ["O", 0.9999, 0.868, 0.8719], ["Si", 0.9381, 0.7226, 0.712], ["B", 0.2531, 0.0345, 0.4972], ["Si", 0.8713, 0.8914, 0.766], ["O", 0.4348, 0.5579, 0.5768], ["O", 0.2044, 0.1511, 0.8873], ["O", 0.292, 0.3175, 0.9251], ["O", 0.886, 0.3497, 0.8921], ["O", 0.8683, 0.9083, 0.8133], ["O", 0.2934, 0.5229, 0.711], ["O", 0.5611, 0.5862, 0.8172], ["O", 0.4652, 0.0683, 0.7684], ["O", 0.0514, 0.1702, 0.7443], ["O", 0.5499, 0.7485, 0.8613], ["Si", 0.8538, 0.158, 0.6483], ["O", 0.5518, 0.4231, 0.7715], ["O", 0.1828, 0.1531, 0.8075], ["Si", 0.9339, 0.9646, 0.8494], ["O", 0.561, 0.1868, 0.8288], ["O", 0.4651, 0.7556, 0.6098], ["O", 0.0333, 0.6134, 0.6247], ["O", 0.6485, 0.8729, 0.509], ["Si", 0.0451, 0.5619, 0.8589], ["O", 0.6093, 0.1022, 0.4606], ["O", 0.4093, 0.9098, 0.9725], ["Si", 0.543, 0.8773, 0.8583], ["Si", 0.8455, 0.0722, 0.9259], ["Si", 0.5152, 0.6234, 0.86], ["Si", 0.3612, 0.401, 0.9525], ["Si", 0.5556, 0.2816, 0.8632], ["Si", 0.5845, 0.3796, 0.5153], ["Si", 0.473, 0.4337, 0.588], ["B", 0.8047, 0.3573, 0.6147], ["O", 0.1755, 0.155, 0.9684], ["O", 0.1672, 0.5996, 0.8458], ["O", 0.2941, 0.0657, 0.5339], ["O", 0.5788, 0.0974, 0.6513], ["O", 0.7436, 0.8896, 0.7537], ["O", 0.3627, 0.3658, 0.9992], ["Si", 0.7655, 0.9334, 0.5124], ["O", 0.2743, 0.6748, 0.7654], ["Si", 0.0372, 0.12, 0.5864]]}, "structure_after_r2scan": {"lattice_angstrom": [[12.219, 0.0, 0.0], [0.0, 12.219, 0.0], [0.0, 0.0, 33.655]], "sites_fractional": [["In", 0.0103, 0.9695, 0.4603], ["In", 0.2127, 0.2245, 0.4552], ["In", 0.0166, 0.4908, 0.4704], ["In", 0.2822, 0.7846, 0.4614], ["In", 0.4761, 0.982, 0.4456], ["In", 0.7204, 0.2268, 0.4367], ["In", 0.539, 0.5383, 0.4503], ["In", 0.7572, 0.7721, 0.437], ["As", 0.115, 0.3756, 0.4127], ["As", 0.363, 0.1308, 0.4078], ["As", 0.1311, 0.8612, 0.409], ["As", 0.3735, 0.6282, 0.4123], ["As", 0.6181, 0.3822, 0.4017], ["As", 0.8909, 0.1172, 0.4131], ["As", 0.6178, 0.8848, 0.3966], ["As", 0.8866, 0.6144, 0.4148], ["In", 0.9987, 0.2507, 0.3638], ["In", 0.2444, 0.9964, 0.3635], ["In", 0.9997, 0.7436, 0.3645], ["In", 0.2509, 0.4988, 0.366], ["In", 0.4923, 0.2458, 0.3613], ["In", 0.7597, 0.0085, 0.3617], ["In", 0.493, 0.7421, 0.3614], ["In", 0.7592, 0.5063, 0.3629], ["As", 0.125, 0.125, 0.3177], ["As", 0.375, 0.375, 0.3177], ["As", 0.125, 0.625, 0.3177], ["As", 0.375, 0.875, 0.3177], ["As", 0.625, 0.125, 0.3177], ["As", 0.875, 0.375, 0.3177], ["As", 0.625, 0.625, 0.3177], ["As", 0.875, 0.875, 0.3177], ["In", 0.0, 0.0, 0.2723], ["In", 0.25, 0.25, 0.2723], ["In", 0.0, 0.5, 0.2723], ["In", 0.25, 0.75, 0.2723], ["In", 0.5, 0.0, 0.2723], ["In", 0.75, 0.25, 0.2723], ["In", 0.5, 0.5, 0.2723], ["In", 0.75, 0.75, 0.2723], ["As", 0.125, 0.375, 0.2269], ["As", 0.375, 0.125, 0.2269], ["As", 0.125, 0.875, 0.2269], ["As", 0.375, 0.625, 0.2269], ["As", 0.625, 0.375, 0.2269], ["As", 0.875, 0.125, 0.2269], ["As", 0.625, 0.875, 0.2269], ["As", 0.875, 0.625, 0.2269], ["In", 0.0, 0.25, 0.1815], ["In", 0.25, 0.0, 0.1815], ["In", 0.0, 0.75, 0.1815], ["In", 0.25, 0.5, 0.1815], ["In", 0.5, 0.25, 0.1815], ["In", 0.75, 0.0, 0.1815], ["In", 0.5, 0.75, 0.1815], ["In", 0.75, 0.5, 0.1815], ["As", 0.125, 0.125, 0.1361], ["As", 0.375, 0.375, 0.1361], ["As", 0.125, 0.625, 0.1361], ["As", 0.375, 0.875, 0.1361], ["As", 0.625, 0.125, 0.1361], ["As", 0.875, 0.375, 0.1361], ["As", 0.625, 0.625, 0.1361], ["As", 0.875, 0.875, 0.1361], ["In", 0.0011, 0.9979, 0.0879], ["In", 0.2366, 0.26, 0.0927], ["In", 0.9916, 0.5033, 0.0895], ["In", 0.2423, 0.7637, 0.0893], ["In", 0.5048, 0.9907, 0.0929], ["In", 0.7495, 0.2528, 0.0912], ["In", 0.5064, 0.4972, 0.0931], ["In", 0.7542, 0.7477, 0.0877], ["As", 0.0996, 0.3609, 0.0443], ["As", 0.3674, 0.1215, 0.0577], ["As", 0.1401, 0.8997, 0.038], ["As", 0.3849, 0.6331, 0.0542], ["As", 0.6359, 0.3845, 0.0458], ["As", 0.8707, 0.1297, 0.0436], ["As", 0.6169, 0.8683, 0.0417], ["As", 0.8821, 0.6265, 0.037], ["In", 0.9996, 0.2221, 0.9867], ["In", 0.2915, 0.049, 0.9905], ["In", 0.0382, 0.7449, 0.9978], ["In", 0.2421, 0.5046, 0.0227], ["In", 0.478, 0.2636, 0.0175], ["In", 0.7029, 0.0405, 0.0055], ["In", 0.514, 0.7168, 0.9965], ["In", 0.7765, 0.4775, 0.9915], ["O", 0.0315, 0.4906, 0.901], ["Si", 0.2746, 0.6495, 0.9516], ["Si", 0.5584, 0.5455, 0.7698], ["O", 0.9717, 0.0106, 0.5613], ["O", 0.3923, 0.2566, 0.7842], ["O", 0.4579, 0.3705, 0.8436], ["O", 0.2781, 0.341, 0.6775], ["Si", 0.6166, 0.1222, 0.5063], ["O", 0.8675, 0.1366, 0.6939], ["Si", 0.4038, 0.0482, 0.5549], ["Si", 0.2023, 0.6138, 0.5239], ["O", 0.2804, 0.5144, 0.9483], ["O", 0.6308, 0.5664, 0.6758], ["O", 0.7981, 0.1994, 0.8434], ["O", 0.1658, 0.8574, 0.7867], ["Si", 0.9309, 0.7667, 0.8993], ["Si", 0.0844, 0.7027, 0.6007], ["Si", 0.3326, 0.563, 0.7502], ["O", 0.2398, 0.2804, 0.5103], ["O", 0.9335, 0.979, 0.7423], ["O", 0.0077, 0.492, 0.8206], ["O", 0.7797, 0.2615, 0.6395], ["O", 0.1389, 0.0655, 0.6027], ["O", 0.5112, 0.8892, 0.8109], ["O", 0.648, 0.9179, 0.8734], ["O", 0.9743, 0.0748, 0.8312], ["O", 0.9568, 0.1431, 0.624], ["O", 0.0572, 0.4069, 0.5937], ["Si", 0.7708, 0.2761, 0.881], ["O", 0.553, 0.8962, 0.7317], ["O", 0.7986, 0.6933, 0.6982], ["O", 0.1677, 0.1571, 0.6626], ["Si", 0.9401, 0.4783, 0.7093], ["Si", 0.1507, 0.214, 0.7639], ["O", 0.6139, 0.606, 0.6001], ["Si", 0.5599, 0.7686, 0.4968], ["O", 0.5589, 0.3768, 0.5649], ["Si", 0.3146, 0.3745, 0.5275], ["Si", 0.4405, 0.0788, 0.6415], ["O", 0.7228, 0.0565, 0.5231], ["O", 0.9884, 0.8005, 0.6819], ["O", 0.2617, 0.7887, 0.8417], ["O", 0.9877, 0.6018, 0.7151], ["O", 0.9732, 0.2856, 0.8149], ["Si", 0.5183, 0.1544, 0.9427], ["O", 0.7533, 0.1879, 0.9169], ["O", 0.5644, 0.5487, 0.8948], ["Si", 0.4699, 0.9252, 0.7672], ["O", 0.1202, 0.969, 0.6646], ["Si", 0.4732, 0.9157, 0.9315], ["O", 0.4776, 0.4197, 0.9448], ["O", 0.8388, 0.013, 0.8827], ["Si", 0.6229, 0.5087, 0.6329], ["O", 0.1396, 0.3437, 0.7758], ["O", 0.1872, 0.656, 0.9886], ["Si", 0.2249, 0.0913, 0.8427], ["O", 0.6345, 0.2547, 0.5078], ["O", 0.5313, 0.0334, 0.9261], ["Si", 0.9776, 0.3458, 0.5614], ["B", 0.662, 0.9055, 0.724], ["B", 0.2028, 0.8707, 0.825], ["O", 0.6963, 0.9293, 0.6867], ["O", 0.856, 0.3448, 0.5815], ["O", 0.6049, 0.9027, 0.6148], ["O", 0.0639, 0.2885, 0.9229], ["O", 0.358, 0.8644, 0.7559], ["O", 0.4342, 0.3678, 0.5028], ["O", 0.5163, 0.2342, 0.9047], ["Si", 0.258, 0.6766, 0.8663], ["O", 0.5879, 0.8388, 0.9416], ["O", 0.7467, 0.9811, 0.9453], ["O", 0.6057, 0.588, 0.9742], ["O", 0.6227, 0.4664, 0.4954], ["O", 0.9264, 0.3878, 0.9657], ["O", 0.1495, 0.0761, 0.4819], ["O", 0.3778, 0.1514, 0.6733], ["O", 0.1042, 0.6174, 0.4914], ["O", 0.3563, 0.0957, 0.8369], ["O", 0.9572, 0.4114, 0.7498], ["Si", 0.6996, 0.8782, 0.9156], ["O", 0.798, 0.7919, 0.9082], ["O", 0.1601, 0.6412, 0.5688], ["Si", 0.7274, 0.5835, 0.7073], ["O", 0.8482, 0.1536, 0.7716], ["O", 0.4984, 0.089, 0.5237], ["O", 0.9301, 0.1027, 0.9499], ["O", 0.6284, 0.6848, 0.4679], ["O", 0.8095, 0.481, 0.7034], ["O", 0.187, 0.9654, 0.8455], ["O", 0.4087, 0.9476, 0.6419], ["Si", 0.4744, 0.8762, 0.6083], ["Si", 0.8993, 0.1777, 0.815], ["O", 0.3353, 0.4701, 0.7856], ["Si", 0.2669, 0.2128, 0.6863], ["O", 0.9867, 0.7477, 0.9411], ["O", 0.3479, 0.3584, 0.5749], ["O", 0.4366, 0.8846, 0.8866], ["O", 0.8213, 0.9148, 0.469], ["O", 0.9178, 0.7721, 0.7554], ["Si", 0.9638, 0.882, 0.549], ["Si", 0.4398, 0.1454, 0.8041], ["O", 0.2914, 0.705, 0.5129], ["O", 0.5067, 0.4385, 0.633], ["O", 0.8304, 0.8693, 0.5447], ["O", 0.4592, 0.6027, 0.745], ["Si", 0.5855, 0.499, 0.9384], ["O", 0.0238, 0.22, 0.5568], ["O", 0.4147, 0.1185, 0.5958], ["O", 0.434, 0.9224, 0.5653], ["O", 0.1899, 0.8109, 0.7102], ["O", 0.3949, 0.697, 0.9556], ["O", 0.9493, 0.6629, 0.8688], ["O", 0.9958, 0.4271, 0.6697], ["B", 0.1427, 0.0618, 0.6436], ["O", 0.4038, 0.1722, 0.9658], ["O", 0.6058, 0.1684, 0.98], ["Si", 0.0654, 0.4819, 0.633], ["O", 0.2481, 0.1943, 0.7329], ["O", 0.1899, 0.4935, 0.6491], ["O", 0.1549, 0.7701, 0.6338], ["O", 0.9719, 0.4011, 0.5184], ["O", 0.0302, 0.8695, 0.5082], ["Si", 0.1835, 0.2263, 0.9232], ["O", 0.0018, 0.7915, 0.5811], ["O", 0.3767, 0.6183, 0.8624], ["Si", 0.114, 0.8385, 0.6723], ["Si", 0.9708, 0.3859, 0.9198], ["B", 0.2508, 0.4489, 0.6791], ["O", 0.7294, 0.4394, 0.622], ["O", 0.3037, 0.957, 0.474], ["O", 0.6967, 0.4278, 0.9414], ["Si", 0.2436, 0.7983, 0.7534], ["Si", 0.0208, 0.389, 0.7909], ["O", 0.6731, 0.585, 0.7513], ["O", 0.5299, 0.7057, 0.5368], ["O", 0.4606, 0.8217, 0.4718], ["Si", 0.5047, 0.655, 0.5796], ["O", 0.6624, 0.3397, 0.8667], ["Si", 0.6596, 0.9889, 0.6461], ["O", 0.2238, 0.7016, 0.9118], ["O", 0.2564, 0.4915, 0.5214], ["O", 0.7689, 0.0471, 0.6299], ["Si", 0.9247, 0.1098, 0.7355], ["Si", 0.4286, 0.3791, 0.7959], ["O", 0.9856, 0.8705, 0.8748], ["Si", 0.925, 0.7183, 0.7116], ["B", 0.2448, 0.0274, 0.4968], ["Si", 0.8623, 0.8883, 0.7661], ["O", 0.4233, 0.5519, 0.5746], ["O", 0.194, 0.152, 0.8839], ["O", 0.2808, 0.3167, 0.9237], ["O", 0.8734, 0.3546, 0.8897], ["O", 0.861, 0.9035, 0.8136], ["O", 0.2853, 0.514, 0.7094], ["O", 0.5488, 0.5728, 0.8163], ["O", 0.4594, 0.0573, 0.7693], ["O", 0.0419, 0.1687, 0.7414], ["O", 0.5648, 0.7334, 0.8609], ["Si", 0.8427, 0.1472, 0.6469], ["O", 0.5362, 0.4133, 0.7695], ["O", 0.173, 0.148, 0.8042], ["Si", 0.921, 0.9638, 0.8499], ["O", 0.5482, 0.1808, 0.8292], ["O", 0.4525, 0.7472, 0.6088], ["O", 0.0185, 0.6041, 0.6234], ["O", 0.64, 0.8704, 0.507], ["Si", 0.0351, 0.5635, 0.8602], ["O", 0.611, 0.0995, 0.4587], ["O", 0.3825, 0.9212, 0.9655], ["Si", 0.5375, 0.8598, 0.856], ["Si", 0.8263, 0.0781, 0.9237], ["Si", 0.5097, 0.6149, 0.8591], ["Si", 0.3486, 0.4005, 0.9519], ["Si", 0.545, 0.2812, 0.8614], ["Si", 0.5633, 0.3682, 0.5172], ["Si", 0.4539, 0.4278, 0.5888], ["B", 0.7896, 0.348, 0.6141], ["O", 0.1692, 0.1547, 0.9642], ["O", 0.1593, 0.6005, 0.8506], ["O", 0.2868, 0.0605, 0.5331], ["O", 0.5692, 0.0853, 0.6526], ["O", 0.7344, 0.8904, 0.754], ["O", 0.3425, 0.3703, 0.9992], ["Si", 0.7576, 0.9294, 0.5115], ["O", 0.2613, 0.669, 0.7629], ["Si", 0.0248, 0.1121, 0.5843]]}, "definitions": "The barrier for holes is the channel's valence edge less the insulator's, and that for electrons is the insulator's conduction edge less the channel's. By our own rule, the glass's valence edge passes over one filled level for every 20 anions, which in oxides usually puts it 0.2 to 0.7 eV under the highest, and with nitrogen can put it further. Its conduction edge passes over up to as many empty levels that are spread over fewer than ten atoms.", "run_times": ["r²SCAN and HSE06 on the channel's crystal in our DFT code (8 atoms): 52 s on 16 vCPUs (AMD EPYC).", "melt, quench and vibrations of the glass with PET-MAD, 6 runs (118 atoms): 2,269 to 2,342 s each on 4 vCPUs (AMD EPYC).", "r²SCAN relaxation of the glass in our DFT code, 6 runs (118 atoms): 123 to 298 s each on 16 vCPUs (AMD EPYC).", "levels of the glass in our DFT code, once with HSE06 and twice with dielectric-dependent PBE0, 6 runs (118 atoms): 240 to 403 s each on 16 vCPUs (AMD EPYC, Intel Xeon).", "melt and quench of the insulator on the channel with PET-MAD, 10 runs (274 atoms): 779 to 1,994 s each on 16 vCPUs (AMD EPYC, Intel Xeon).", "r²SCAN relaxation of the stack in our DFT code, 10 runs (274 atoms): 338 to 673 s each on 16 vCPUs (AMD EPYC, Intel Xeon)."]}